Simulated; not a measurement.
{"formula": "Na2UF6", "space_group": "Immm", "property": "electric field gradients and quadrupole couplings", "method": {"name": "r²SCAN+U (U = 1 eV on uranium)", "program": "dft", "known_error": "In our tests on 74 crystals, none a known magnet or with a U, 83 quadrupole couplings lay typically 10% from the measured ones, but small ones can be far off, and in four salts with nearly degenerate d orbitals Fe's Mössbauer splittings were mostly 1.6 to 3 times too large."}, "notes": ["The gradients are for atoms at rest. Vzz is the tensor's principal value of largest size. A coupling is the size of eQVzz/h, for the isotope's tabulated quadrupole moment Q (Stone, IAEA, INDC(NDS)-0833, 2021). A site's number counts its element's sites in the structure's order.", "Spin–orbit coupling is left out, which can move the gradients at and beside U. In our tests it moved some heavy elements' by next to nothing, and Bi's in Bi₂Se₃ by over half.", "The gradients are those of the magnetic state, whose order, uneven filling of the orbitals or slight distortion can give a site a gradient or an asymmetry that the structure's symmetry forbids. Where it makes a site's atoms differ, the largest is given. An NQR line leaves out the hyperfine field of that order, which would split it.", "The remaining notes are on the crystal's structure and ground state.", "A real form can lie above another if it is made at high pressure or temperature. DFT can also misrank two forms, as r²SCAN puts rutile above anatase, and hcp Co above bcc.", "The ground state's moments on uranium are the spins alone, without the orbital moments that spin–orbit coupling brings. The real moments on uranium, and their order, may be quite different, or they may vanish.", "In our tests on UO₂, CeO₂ and CeF₃, the gap in r²SCAN+U was about 1 to 3 eV too narrow (against the measured gaps in Chen and Kaltsoyannis, J. Phys. Chem. C 126, 11426, 2022; Lukens et al., Chemical Science, 2023; and Itoh et al., Journal of Luminescence, 2009).", "With spin–orbit coupling a gap in r²SCAN+U is usually too narrow, so it needn't be nearer the real one than the gap without.", "r²SCAN+U can choose the wrong magnetic order, or give one to a crystal that really has none."], "caution": "The crystal's structure or ground state is in some doubt; see the notes after the results.", "values": {"sites": {"Na": {"Vzz_1e21_V_per_m2": 0.074, "asymmetry": 0.47, "Vzz_axis": "along a", "isotope": "23Na", "quadrupole_coupling_size_MHz": 0.187, "highest_NQR_line_MHz": 0.097}, "U": {"Vzz_1e21_V_per_m2": null}, "F1": {"Vzz_1e21_V_per_m2": 3.03, "asymmetry": 0.78}, "F2": {"Vzz_1e21_V_per_m2": 2.77, "asymmetry": 0.14}}}, "structure": {"cell": {"a": 4.044, "b": 5.514, "c": 11.193}, "sites": [["Na", "4i", 0, 0, 0.3302], ["U", "2a", 0, 0, 0], ["F", "4h", 0, 0.2709, 0.5], ["F", "8l", 0, 0.2468, 0.1552]], "relaxed_in": "r²SCAN+U (U = 1 eV on uranium)", "starting_structure": "a calculated one from the Materials Project"}, "ground_state": {"method": "r²SCAN+U", "program": "dft", "energy_above_hull_meV_per_atom": 12, "magnetic_order": "antiferromagnetic"}, "notes_on_the_results": {"notes": ["In 10²¹ V/m², Vzz comes out as −20.9 (asymmetry 0.72) at U. That isn't given as a value, since the f shell may be partly filled, and this calculation can't be relied on for which of its orbitals are filled.", "The remaining notes are on the crystal's structure and ground state.", "The crystal lies 12 meV per atom above another structure of this formula, a measured one (COD 1001038) in space group P3.", "The electrons with a U may settle in several states, and this is the lowest that a search found in this cell."]}, "run_times": {"this_property": ["r²SCAN+U single point with electric field gradients (18 atoms, 216 k-points, spin-polarised): 15 s on 16 vCPUs (AMD EPYC)."]}}